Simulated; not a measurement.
{"formula": "Gd3NbO7", "space_group": "P-1", "property": "electric field gradients and quadrupole couplings", "method": {"name": "r²SCAN", "program": "dft", "known_error": "In our tests on 74 crystals, none a known magnet or with a U, 83 quadrupole couplings lay typically 10% from the measured ones, but small ones can be far off, and in four salts with nearly degenerate d orbitals Fe's Mössbauer splittings were mostly 1.6 to 3 times too large."}, "notes": ["The gradients are for atoms at rest. Vzz is the tensor's principal value of largest size. A coupling is the size of eQVzz/h, for the isotope's tabulated quadrupole moment Q (Stone, IAEA, INDC(NDS)-0833, 2021). A site's number counts its element's sites in the structure's order.", "Spin–orbit coupling is left out, which can move the gradients at and beside Gd. In our tests it moved some heavy elements' by next to nothing, and Bi's in Bi₂Se₃ by over half.", "The gradient at Gd1, Gd2 and Gd3 is less sure than the known error says: in our tests on three metals, Gd's was 0.4 to 1.6 times the measured one.", "The gradients are those of the magnetic state, whose order, uneven filling of the orbitals or slight distortion can give a site a gradient or an asymmetry that the structure's symmetry forbids. Where it makes a site's atoms differ, the largest is given. An NQR line leaves out the hyperfine field of that order, which would split it.", "The remaining notes are on the crystal's structure and ground state.", "In a wide-gap oxide of Ti, V, Nb, Ta, Mo or W, the gap in r²SCAN is typically 0 to 15% below the measured edge of absorption, by our tests.", "r²SCAN can choose the wrong magnetic order, or give one to a crystal that really has none."], "caution": "Some of these results are doubtful; see the notes after them.", "structure": {"cell": {"a": 6.41, "b": 6.522, "c": 7.625, "alpha": 73.17, "beta": 89.82, "gamma": 82.61}, "sites": [["Gd", "2i", 0.2613, 0.4645, 0.383], ["Gd", "2i", 0.2609, 0.4597, 0.8898], ["Gd", "2i", 0.4537, 0.9931, 0.7502], ["Nb", "1a", 0, 0, 0], ["Nb", "1b", 0, 0, 0.5], ["O", "2i", 0.0767, 0.6727, 0.1015], ["O", "2i", 0.0788, 0.6796, 0.5567], ["O", "2i", 0.0811, 0.9644, 0.7598], ["O", "2i", 0.2879, 0.0689, 0.0158], ["O", "2i", 0.2889, 0.0699, 0.4504], ["O", "2i", 0.4421, 0.3496, 0.6645], ["O", "2i", 0.4575, 0.3623, 0.1587]], "relaxed_in": "r²SCAN", "starting_structure": "a calculated one from the Alexandria database"}, "values": {"sites": {"Gd1": {"Vzz_1e21_V_per_m2": 12.2, "asymmetry": 0.74, "isotope": "155Gd", "quadrupole_coupling_size_MHz": 373, "highest_NQR_line_MHz": 203}, "Gd2": {"Vzz_1e21_V_per_m2": 19.7, "asymmetry": 0.83, "isotope": "155Gd", "quadrupole_coupling_size_MHz": 606, "highest_NQR_line_MHz": 336}, "Gd3": {"Vzz_1e21_V_per_m2": -22.4, "asymmetry": 0.52, "isotope": "155Gd", "quadrupole_coupling_size_MHz": 688, "highest_NQR_line_MHz": 359}, "Nb1": {"Vzz_1e21_V_per_m2": 9.88, "asymmetry": 0.79, "Vzz_axis": "at 69° to its shortest bond (to O)", "isotope": "93Nb", "quadrupole_coupling_size_MHz": 76.5, "highest_NQR_line_MHz": 12.1}, "Nb2": {"Vzz_1e21_V_per_m2": 8.56, "asymmetry": 0.74, "Vzz_axis": "at 67° to its shortest bond (to O)", "isotope": "93Nb", "quadrupole_coupling_size_MHz": 66.2, "highest_NQR_line_MHz": 10.5}, "O1": {"Vzz_1e21_V_per_m2": 1.71, "asymmetry": 0.78, "isotope": "17O", "quadrupole_coupling_size_MHz": 1.06, "highest_NQR_line_MHz": 0.29}, "O2": {"Vzz_1e21_V_per_m2": 1.49, "asymmetry": 0.57, "isotope": "17O", "quadrupole_coupling_size_MHz": 0.923, "highest_NQR_line_MHz": 0.262}, "O3": {"Vzz_1e21_V_per_m2": -1.31, "asymmetry": 0.39, "isotope": "17O", "quadrupole_coupling_size_MHz": 0.812, "highest_NQR_line_MHz": 0.237}, "O4": {"Vzz_1e21_V_per_m2": -1.53, "asymmetry": 0.95, "isotope": "17O", "quadrupole_coupling_size_MHz": 0.947, "highest_NQR_line_MHz": 0.252}, "O5": {"Vzz_1e21_V_per_m2": -1.41, "asymmetry": 0.86, "isotope": "17O", "quadrupole_coupling_size_MHz": 0.875, "highest_NQR_line_MHz": 0.237}, "O6": {"Vzz_1e21_V_per_m2": -2.03, "asymmetry": 0.69, "isotope": "17O", "quadrupole_coupling_size_MHz": 1.26, "highest_NQR_line_MHz": 0.351}, "O7": {"Vzz_1e21_V_per_m2": -2.37, "asymmetry": 0.32, "isotope": "17O", "quadrupole_coupling_size_MHz": 1.47, "highest_NQR_line_MHz": 0.432}}}, "ground_state": {"method": "r²SCAN", "program": "dft", "energy_above_hull_meV_per_atom": 0, "magnetic_order": "ferrimagnetic", "kind_of_order_is_decided_in_this_method": false}, "notes_on_the_results": {"notes": ["By Löwdin's projections, Nb1's d orbitals hold 3.01 electrons, and dxy + dx²−y² − (dxz + dyz)/2 − dz² is +0.05, with z along the axis of Vzz; Nb2's d orbitals hold 3.02 electrons, and dxy + dx²−y² − (dxz + dyz)/2 − dz² is +0.07, with z along the axis of Vzz. These counts move charge from anions to cations, so they compare only between sites with like neighbours, and to about 0.03 electron. A positive imbalance makes Vzz more positive, but uneven p orbitals, which aren't counted, often outweigh it.", "Where the asymmetry is near 1, Vzz's sign and axis say little.", "The remaining notes are on the crystal's structure and ground state.", "The magnetic order is undecided, since the lowest states are too close to rank with confidence. Its opposed Gd moments are equal, as in an antiferromagnet, and it counts as ferrimagnetic only because no symmetry relates their sites.", "The gap depends on the order: in r²SCAN and on the same k-points, another state, with a net moment of 7.0 μB per formula unit, has a gap that is 0.06 eV narrower."]}, "run_times": {"this_property": ["r²SCAN single point with electric field gradients (22 atoms, 144 k-points, spin-polarised): 2.1 min on 16 vCPUs (AMD EPYC).", "r²SCAN single point (22 atoms, 144 k-points, spin-polarised): 2.6 min on 16 vCPUs (AMD EPYC).", "Together these used 75 vCPU-minutes."]}}